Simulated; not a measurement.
{"title": "Selective deposition: binding and first reactions of W(CO)₆ [hexacarbonyltungsten] on bare W(110)", "notation": "A star marks what is bound to the surface. CO is carbonyl.", "series": [{"series": "Selective deposition: W(CO)₆ [hexacarbonyltungsten] on each surface", "what_changes": "the surface"}, {"series": "Selective deposition: each precursor on bare W(110)", "what_changes": "the precursor"}], "method": {"slab": "The slab was cut from the bulk crystal, with 4 atomic layers. The lowest 2 are held at the bulk's places. For this record DFT relaxed all but the 32 held atoms of the slab's 64 (W₆₄), in a periodic cell of 10.95 by 10.95 Å at 109° (1.13 nm²) that is 27.5 Å high.", "dft": "Plane-wave PAW DFT, with a cutoff of 540 eV (around which the plane waves fade out), a 3×3 mesh of k-points centred on Γ, Gaussian smearing of 0.2 eV and a dipole correction. Each gas is one molecule in a box, at the same cutoff. Structures were converged on r²SCAN+rVV10's own forces, to 0.03 eV/Å unless a doubt says otherwise, by our optimiser, in which a learned potential only chooses the next point. Each energy is then a single point with a search for lower electronic states, magnetic ones included. The values in optB88-vdW, rev-vdW-DF2 and RPBE are such single points on r²SCAN+rVV10's structures, and not those methods' own minima or saddles. RPBE has no dispersion term, so can put a state that dispersion binds, as it does a large adsorbed molecule, far too high.", "search_for_poses": "Poses of the whole molecule were proposed by the learned potential PET-MAD-S 1.6.0 and another learned potential, from 240 starts and by brief heating. DFT relaxed 6 of the lowest. The bound state is the lowest that stayed whole, of those and of the reactions' own starts, and a lower one may exist.", "search_for_reactions": "The sorts of reaction were chosen by rule, from the molecule's groups and the face's sites. Each was searched with the potential PET-MAD (PET-MAD-S 1.6, learned from r²SCAN without spin), with D3(BJ) added, from many docked starts at a few sites of each kind and from the lowest poses, by climbing from half-made bonds and by driving them. DFT followed the likeliest paths of the likeliest sorts, going by their tops and by how firmly their products are held. A product is its own path's, and a lower one may lie at another site. A saddle has a negative curvature in DFT, and was followed down on both sides. No barrier was searched for between the gas, the bound state and a path's own start. A lower path, or another reaction altogether, may exist.", "warnings": "The optimiser's points go through the program's interface for dynamics, which can warn of a trajectory's energy whenever the search jumps to an unrelated structure. A real change of electronic state at a given structure shows against its single point, and is then listed as a doubt.", "states": "All of these are r²SCAN+rVV10's, unless a key names another method. An atom's number is its place in the cell, and a bonded neighbour is any atom within about 1.3 times the sum of the covalent radii, which at a saddle can be a mere contact. Energies count from the surface before the step, with any arriving gas far away. An imaginary wavenumber is from DFT's curvature along a direction that the optimiser's model gave, so its size is a lower limit. Where a molecule has no bound empty level, its LUMO is a state of its box. A d band's centre is taken from 10 eV below the Fermi level to 5 eV above. The dipole is the whole cell's, and is positive where its positive end is on top. Lists of vibrations hold the other atoms still, and so can give a smaller imaginary one. Positions are those of the molecule and the atoms that hold it, with the vacuum along +z."}, "known_errors": ["This method's transition states missed our check against measurements: r²SCAN+rVV10 put 18 of 19, mostly of small molecules on silicon and metals, lower against the gas than experiments do, and was off by 0.38 eV on average (76% of their mean size, or 3.7 decades in a rate at 250 °C), and rev-vdW-DF2 by 0.30 eV (59%). A second check judged r²SCAN+rVV10's mean errors by pass marks that we fixed beforehand. Its measurements are mostly of small molecules, and its desorptions mostly of weakly bound ones, near 200 K. The 55 free-energy barriers to desorption from metals were 22% off, mostly too high, which passes, but is no better than guessing one value for all (rev-vdW-DF2 was 30% off, mostly too low, and misses). Without Au and Ag r²SCAN+rVV10's error is 32%, which would miss. The 31 on bare oxides and graphite were 18% off, which passes (rev-vdW-DF2 was 29% off, and misses). The 20 prefactors of desorption were 1.5 decades off, mostly too high, which only just passes, but is no better than guessing one value for all. The 16 free-energy barriers to a first reaction on metals were 26% off, mostly too low, which misses (rev-vdW-DF2 was 26% off, mostly too low, and misses). The 14 free-energy barriers to a layer's decomposition on metals were 51% off, mostly too high, which misses, and is no better than guessing one value for all (rev-vdW-DF2 was 50% off, and misses). The worst was four times too high, in a perfect layer that left its fragments no free site, and 3 more layers gave no value. The 10 chances that a precursor reacts at a collision were 4.2 decades off, too high in 8, which misses, and is no better than guessing one value for all (rev-vdW-DF2 was 4.0 decades off, too high in 8, and misses). About half of those references are our estimates from the dose that saturates a face, whereas the calculation is for its best site. The 12 chances that H₂ or CH₄ reacts at a collision with a metal were 1.6 decades off, too high in 12, which passes (rev-vdW-DF2 was 1.0 decades off, too high in 10, and passes). The 43 full layers' densities were 27% off, which misses. On metals the outcome was right for 42 of 43 molecules that react on heating, and 18 of 27 that leave whole, which misses. Another 5 of its slowest cases hadn't ended. No rate was checked for a precursor of Mo, Ru or Hf, on a native oxide, or for any precursor on a layer.", "In r²SCAN+rVV10, 39 bound states moved by 0.02 eV on average (1% of the binding), and by 0.2 eV at most. The tops of 34 fastest reactions moved by 0.11 eV (11% of the barrier): four were lower by 0.1 to 0.5 eV, and three were higher, the worst by 0.8 and 1.2 eV. Once a slower reaction's top fell by 0.5 eV, which made it the fastest. Both searches share their potentials and their rules for sites, so they can miss the same path.", "Outside the rates, energies are electronic ones, extrapolated to no smearing, with no zero-point, thermal or entropy terms and no spin–orbit coupling. They hold for this slab and coverage, and the slab's size wasn't varied for this case.", "The face is one ideal slab, without steps, defects or impurities other than any that its description names, and it carries one such molecule in each cell.", "These are calculated steps on ideal slabs, and no forecast of whether or where a film grows, even where the methods agree. A rule that we built on such steps called 22 of 50 published cases of selective deposition rightly (44%), where always saying “no selectivity” gets 25."], "doubts": ["Some of these results are doubtful; see the notes after them."], "binding": {"value": {"quantity": "adsorption energy, which is negative where it binds. With its sign turned it's the barrier to desorption, if none lies in the way of adsorption", "eV": {"r²SCAN+rVV10": -5.54, "optB88-vdW": -4.42, "rev-vdW-DF2": -4.77, "RPBE": -2.22}, "agreement": "The slab's 3 methods with dispersion agree on the sign, and span 1.12 eV, or 20% of r²SCAN+rVV10's value. RPBE, without dispersion, has the same sign as r²SCAN+rVV10."}, "relaxed_poses_above_the_lowest_in_r²SCAN+rVV10_eV": "0.00 (it reacted), 0.00 (it reacted), 0.34, 0.40, 0.70, 0.78. These are the relaxations' own energies, before any search for a lower magnetic state.", "held_by": "9 bonds between its C and the face's W, 4 bonds between its W and the face's W and 5 bonds between its O and the face's W", "shortest_distances_Å": {"its C to the face's W": 2.02, "its W to the face's W": 2.71, "its O to the face's W": 2.1}, "its_most_stretched_bond": "W–C, by 26%", "states": {"the surface alone": {"bonded_neighbours_Å": {"W54": "10 W at 2.68 to 3.16", "W57": "10 W at 2.68 to 3.16"}, "bader_charges_e": {"W54": -0.06, "W57": -0.06}, "work_function_eV": 4.99, "d_band_centres_from_the_fermi_level_eV": {"W54": -0.2, "W57": -0.2}, "dipole_e_Å": 0.06}, "the free molecule": {"bonded_neighbours_Å": {"W65": "C74 2.05, C72 2.05, C66 2.05, C76 2.05, C70 2.05, C68 2.05", "C70": "O71 1.14, W65 2.05", "C74": "O75 1.14, W65 2.05"}, "bader_charges_e": {"W65": 1.63, "C70": 0.9, "C74": 0.9}, "homo_lumo_gap_eV": {"r²SCAN+rVV10": 3.86}}, "the bound molecule": {"bonded_neighbours_Å": {"W54": "C74 2.02, 11 W at 2.64 to 3.35", "W57": "C70 2.05, C76 2.66, 11 W at 2.67 to 3.33", "W65": "C68 2.00, C72 2.03, C66 2.03, C76 2.23, C70 2.31, C74 2.58, W58 2.71, W53 2.94, W57 3.05, W54 3.35", "C70": "O71 1.38, W57 2.05, W62 2.26, W58 2.27, W65 2.31", "C74": "O75 1.38, W54 2.02, W58 2.23, W59 2.30, W65 2.58"}, "bader_charges_e": {"W54": 0.3, "W57": 0.34, "W65": 1.38, "C70": -0.4, "C74": -0.37, "sum over the atoms from the gas": -3.45}, "work_function_eV": 5.12, "dipole_e_Å": -0.02}}, "vibrations": {"method": "r²SCAN+rVV10, harmonic, with imaginary wavenumbers written as negative", "moving_atoms": "C6O6W", "zero_point_energy_less_the_reactants_eV": -0.11, "wavenumbers_per_cm": [2093, 2056, 2039, 1320, 1014, 989, 585, 570, 552, 530, 513, 491, 483, 473, 449, 446, 430, 421, 418, 410, 388, 378, 360, 329, 293, 284, 243, 222, 193, 148, 131, 101, 89, 82, 77, 65, 57, 48, 40]}, "positions_Å": "W53 -4.64 5.13 12.63; W54 -5.51 7.63 12.66; W55 -6.34 10.34 12.77; W56 -3.60 2.53 12.79; W57 -1.89 5.10 12.64; W58 -2.67 7.82 12.74; W59 -3.57 10.35 12.70; W61 0.90 5.20 12.77; W62 0.01 7.83 12.67; W65 -3.38 6.42 14.95; C66 -2.76 7.95 16.14; O67 -2.38 8.81 16.80; C68 -2.36 5.24 16.20; O69 -1.78 4.54 16.89; C70 -1.29 6.53 13.98; O71 0.03 6.61 14.38; C72 -5.13 6.33 15.98; O73 -6.10 6.26 16.57; C74 -4.35 8.61 13.99; O75 -4.69 9.88 14.42; C76 -3.78 4.32 14.34; O77 -3.70 3.15 14.84"}, "reactions": [{"sort": "scission of its W–CO bond", "equation": "W(CO)₆ → W(CO)₅* + CO*", "reacting_bonds": {"where_the_path's_search_began": "with only the ligand brought to a W atom bonded to ten W", "bonds_to_break": ["W65–C68"], "pairs_that_the_search_drew_together": ["C68–W49"]}, "outcome": "One saddle was found on the path. The product has a lower form, which a learned potential found and DFT relaxed, and the way to it wasn't calculated. The reaction energy is that form's.", "doubts": ["Some of these results are doubtful; see the notes after them."], "values": [{"quantity": "barrier, from the bound molecule to the highest saddle", "eV": {"r²SCAN+rVV10": 0.11, "optB88-vdW": 0.18, "rev-vdW-DF2": 0.16, "RPBE": 0.19}, "agreement": "The slab's 3 methods with dispersion span 0.07 eV, or 64% of r²SCAN+rVV10's value."}, {"quantity": "energy of the highest saddle, from the reactants apart", "eV": {"r²SCAN+rVV10": -5.43, "optB88-vdW": -4.24, "rev-vdW-DF2": -4.61, "RPBE": -2.02}, "agreement": "The slab's 3 methods with dispersion agree on the sign, and span 1.19 eV, or 22% of r²SCAN+rVV10's value. RPBE, without dispersion, has the same sign as r²SCAN+rVV10."}, {"quantity": "reaction energy with all the products on the surface, from the reactants apart", "eV": {"r²SCAN+rVV10": -6.15, "optB88-vdW": -4.89, "rev-vdW-DF2": -5.34, "RPBE": -2.67}, "agreement": "The slab's 3 methods with dispersion agree on the sign, and span 1.26 eV, or 20% of r²SCAN+rVV10's value. RPBE, without dispersion, has the same sign as r²SCAN+rVV10."}], "states": [{"state": "the path's start", "is": "a minimum", "energy_eV": -5.54, "lengths_Å": {"W65–C68": 2.23, "C68–W49": 2.36}, "bonded_neighbours_Å": {"W49": "O69 2.14, C68 2.36, 10 W at 2.69 to 3.26", "W65": "C72 2.00, C66 2.03, C74 2.03, C68 2.23, C76 2.31, C70 2.59, W58 2.71, W53 2.94, W54 3.05, W57 3.35", "C68": "O69 1.27, W53 2.08, W65 2.23, W49 2.36, W54 2.65"}, "bader_charges_e": {"W49": 0.42, "W65": 1.38, "C68": 0.07, "sum over the atoms from the gas": -3.45}, "work_function_eV": 5.11, "dipole_e_Å": -0.02, "other_bonds_since_the_reactants": "W49–O69, W53–W65, W53–C68, W54–W65, W54–C68, W54–C76, W55–O77, W57–W65 and 9 more formed, and W65–C70 parted"}, {"state": "the saddle", "is": "a saddle", "energy_eV": -5.43, "lengths_Å": {"W65–C68": 2.61, "C68–W49": 2.22}, "imaginary_wavenumber_per_cm": 59, "bonded_neighbours_Å": {"W49": "O69 2.15, C68 2.22, 10 W at 2.70 to 3.20", "W65": "C74 2.00, C66 2.02, C72 2.03, C76 2.27, C70 2.37, C68 2.61, W58 2.67, W53 2.96, W54 3.07, W57 3.25", "C68": "O69 1.28, W54 2.03, W49 2.22, W53 2.46, W65 2.61"}, "bader_charges_e": {"W49": 0.4, "W65": 1.37, "C68": -0.06, "sum over the atoms from the gas": -3.67}, "work_function_eV": 5.22, "dipole_e_Å": -0.09, "other_bonds_since_the_reactants": "W49–O69, W53–W65, W53–C68, W54–W65, W54–C68, W54–C76, W55–O77, W57–W65 and 9 more formed"}, {"state": "the path's end", "is": "a minimum", "energy_eV": -5.56, "lengths_Å": {"W65–C68": 3.3, "C68–W49": 2.21}, "bonded_neighbours_Å": {"W49": "C68 2.21, O69 2.29, 10 W at 2.70 to 3.17", "W65": "C74 2.00, C66 2.02, C72 2.02, C76 2.22, C70 2.23, W58 2.68, W53 2.94, W54 3.16, W57 3.19", "C68": "O69 1.24, W54 1.99, W49 2.21, W50 2.45"}, "bader_charges_e": {"W49": 0.32, "W65": 1.38, "C68": 0.11, "sum over the atoms from the gas": -3.61}, "work_function_eV": 5.23, "dipole_e_Å": -0.1, "other_bonds_since_the_reactants": "W49–O69, W50–C68, W53–W65, W54–W65, W54–C68, W54–C76, W55–O77, W57–W65 and 9 more formed"}, {"state": "the settled product", "bonded_neighbours_Å": {"W49": "10 W at 2.65 to 3.21", "W65": "C72 2.04, C66 2.05, C74 2.10, C70 2.19, C76 2.23, W58 2.63, W53 2.76, W57 2.85, W54 3.14", "C68": "O69 1.18, W54 2.01, W50 2.48, W55 2.50"}, "bader_charges_e": {"W49": -0.04, "W65": 1.33, "C68": 0.47}, "work_function_eV": 5.38, "dipole_e_Å": -0.19}], "vibrations_at_its_top": {"method": "r²SCAN+rVV10, harmonic, with imaginary wavenumbers written as negative", "moving_atoms": "C6O6W", "zero_point_energy_less_the_reactants_eV": -0.11, "wavenumbers_per_cm": [2087, 2043, 1998, 1324, 988, 968, 584, 567, 537, 526, 524, 490, 481, 473, 455, 447, 439, 428, 420, 415, 409, 395, 352, 313, 293, 275, 264, 246, 205, 141, 112, 109, 92, 89, 74, 68, 54, 46, -44]}, "positions_Å": {"the saddle": "W49 3.59 5.14 12.75; W53 6.40 5.07 12.65; W54 5.41 7.60 12.73; W55 4.60 10.33 12.76; W57 9.03 5.09 12.65; W58 8.28 7.86 12.73; W59 7.38 10.38 12.67; W61 0.90 5.21 12.75; W62 10.95 7.81 12.71; W65 7.34 6.68 14.93; C66 7.17 4.80 15.64; O67 7.05 3.76 16.11; C68 4.88 6.27 14.16; O69 4.13 5.47 14.81; C70 9.52 6.51 14.02; O71 10.84 6.63 14.43; C72 6.05 7.51 16.26; O73 5.35 8.02 17.00; C74 8.71 6.94 16.37; O75 9.51 7.09 17.18; C76 6.71 8.66 14.00; O77 6.22 9.92 14.33", "the settled product": "W49 3.62 5.17 12.61; W50 2.78 7.77 12.62; W53 6.29 5.14 12.63; W54 5.52 7.74 12.85; W55 4.53 10.36 12.63; W56 7.27 2.58 12.81; W57 9.05 5.00 12.66; W58 8.36 7.77 12.65; W59 7.34 10.29 12.85; W61 0.90 5.18 12.74; W62 0.05 7.83 12.67; W65 7.62 6.34 14.72; C66 5.97 6.25 15.94; O67 5.09 6.18 16.66; C68 4.40 8.53 14.33; O69 3.96 8.93 15.35; C70 9.65 6.54 13.94; O71 10.99 6.55 14.32; C72 8.62 6.15 16.49; O73 9.20 6.05 17.47; C74 7.59 4.29 14.29; O75 7.43 3.08 14.78; C76 7.07 8.46 14.28; O77 7.12 9.68 14.79"}, "notes_on_the_results": {"doubts": ["By the path's start, W53–W65, W54–W65, W57–W65, W57–C70, W58–W65, W58–C70 and W62–C70 formed, and W65–C70 parted too. The energies include that.", "Another proposed path, which might be lower, came to nothing in DFT. The path has a hump, at which no saddle was found."]}}], "rates": {"about": "Rates are by transition-state theory, from each named method's energies on r²SCAN+rVV10's structures, with a value for each temperature. The spread is the range of the methods' logarithms. rev-vdW-DF2 and optB88-vdW are close kin, so their agreement shows little. Gases are ideal, with their translation, rigid rotation, symmetry number and spin. Calculated vibrations are r²SCAN+rVV10's harmonic ones, of the whole molecule and of the surface's light atoms that it engages. A small imaginary one counts as real, and any under 50 cm⁻¹ is raised to that. Every site is taken to cover 0.2 nm², to match the calculated one, to ignore its neighbours and to trap each molecule that strikes it while it's empty. Desorption follows from that by detailed balance. “At once” marks a constant over kT/h, about 10¹³ s⁻¹, where this theory fails and no spread is given. A reaction's rate is how fast an unreacted site is converted for good, if that were its only reaction. A product can fall back until its by-product leaves, or until a further step uses it up, which is assumed to take a second. Only the time that a site spends unreacted is counted, so a rate can exceed that step's. The rate includes the wait for a molecule, so it can't exceed the collisions, and methods that all reach that limit may still differ on the barrier. Tunnelling, other conformers and a weakly bound molecule's free gliding are left out, so the spread isn't the whole error. These are single steps on an ideal face, and not rates of growth.", "celsius": [150, 250, 350, 450], "gas_pressure_Pa": 10, "log10_collisions_with_a_site_per_second": [4.1, 4.1, 4.1, 4.0], "the_whole_molecule": {"vibrations": "calculated", "entropy_of_adsorption_J_per_mol_K_at_250_C_and_1_bar": -231, "desorption": {"log10_prefactor_per_second_at_250_C": 19.9, "arrhenius_activation_energy_eV_at_250_C": {"r²SCAN+rVV10": 5.59, "rev-vdW-DF2": 4.82, "optB88-vdW": 4.46}, "log10_rate_constant_per_second": {"r²SCAN+rVV10": [-46.7, -33.9, -25.3, -19.1], "rev-vdW-DF2": [-37.5, -26.5, -19.1, -13.7], "optB88-vdW": [-33.3, -23.1, -16.2, -11.3], "spread": [13.4, 10.8, 9.1, 7.8]}}, "log10_share_of_sites_taken_if_it_did_not_react": {"r²SCAN+rVV10": [0.0, 0.0, 0.0, 0.0], "rev-vdW-DF2": [0.0, 0.0, 0.0, 0.0], "optB88-vdW": [0.0, 0.0, 0.0, 0.0], "spread": [0.0, 0.0, 0.0, 0.0]}}, "reactions": [{"equation": "W(CO)₆ → W(CO)₅* + CO*", "vibrations": "calculated", "over_its_transition_state_from_the_bound_molecule": {"log10_prefactor_per_second_at_250_C": 12.1, "arrhenius_activation_energy_eV_at_250_C": {"r²SCAN+rVV10": 0.11, "rev-vdW-DF2": 0.15, "optB88-vdW": 0.18}, "log10_rate_constant_per_second": {"r²SCAN+rVV10": [10.8, 11.1, 11.2, 11.4], "rev-vdW-DF2": [10.3, 10.6, 10.9, 11.0], "optB88-vdW": [10.0, 10.4, 10.7, 10.9], "spread": [0.8, 0.7, 0.5, 0.5]}}, "log10_reverse_rate_constant_per_second": {"r²SCAN+rVV10": [3.5, 5.2, 6.4, 7.2], "rev-vdW-DF2": [3.4, 5.1, 6.2, 7.1], "optB88-vdW": [4.3, 5.8, 6.8, 7.6], "spread": [0.9, 0.7, 0.6, 0.5]}, "log10_chance_that_a_colliding_molecule_reacts_before_it_leaves": {"r²SCAN+rVV10": [0.0, 0.0, 0.0, 0.0], "rev-vdW-DF2": [0.0, 0.0, 0.0, 0.0], "optB88-vdW": [0.0, 0.0, 0.0, 0.0], "spread": [0.0, 0.0, 0.0, 0.0]}, "log10_rate_per_site_per_second": {"r²SCAN+rVV10": [4.1, 4.1, 4.0, 3.8], "rev-vdW-DF2": [4.1, 4.1, 3.9, 3.7], "optB88-vdW": [4.1, 4.0, 3.6, 3.2], "spread": [0.0, 0.1, 0.4, 0.6]}}]}, "notes_on_the_results": {"doubts": ["The bound molecule has a bond far longer than in the gas (W–C, by 26%), so it's only loosely called whole."]}, "run_times": ["placing of the adsorbate's starts, by geometry alone: 2 s on 4 vCPUs (AMD EPYC).", "relaxations with a learned potential, and not DFT, 2 runs (77 atoms): 3 to 32 s each on one shared H100.", "anneals by molecular dynamics, and relaxations with a learned potential, and not DFT, 2 runs (77 atoms): 49 to 54 s each on one shared H100.", "search for poses with the learned potential PET-MAD-S 1.6.0 and D3 (77 atoms): 1,361 s on 16 vCPUs (AMD EPYC).", "r²SCAN+rVV10 relaxation, with the learned potential PET-MAD choosing the steps, 8 runs (64 to 77 atoms): 108 to 2,344 s each on 16 vCPUs (AMD EPYC, Intel Xeon).", "r²SCAN+rVV10 single point, with a search for lower electronic states, 6 runs (64 to 77 atoms): 522 to 721 s each on 16 vCPUs (AMD EPYC).", "r²SCAN+rVV10 relaxation of a molecule in the DFT code, with the learned potential PET-MAD choosing the steps (13 atoms): 50 s on 8 vCPUs (AMD EPYC).", "r²SCAN+rVV10 single point of a molecule in the DFT code, with a search for lower electronic states (13 atoms): 44 s on 8 vCPUs (AMD EPYC).", "search for the step's paths with the learned potential PET-MAD and D3(BJ) (77 atoms): 2,579 s on 16 vCPUs (AMD EPYC).", "r²SCAN+rVV10 search for saddles and their ends in the DFT code, with the learned potential PET-MAD choosing the steps (77 atoms): 38,195 s on 32 vCPUs (Intel Xeon).", "rev-vdW-DF2 single point, with a search for lower electronic states, 3 runs (64 to 77 atoms): 257 to 2,355 s each on 16 vCPUs (AMD EPYC, Intel Xeon).", "optB88-vdW single point, with a search for lower electronic states, 3 runs (64 to 77 atoms): 360 to 913 s each on 16 vCPUs (AMD EPYC, Intel Xeon).", "RPBE single point, with a search for lower electronic states, 3 runs (64 to 77 atoms): 257 to 363 s each on 16 vCPUs (AMD EPYC).", "rev-vdW-DF2 single point of a molecule in the DFT code, with a search for lower electronic states (13 atoms): 24 s on 8 vCPUs (AMD EPYC).", "optB88-vdW single point of a molecule in the DFT code, with a search for lower electronic states (13 atoms): 25 s on 8 vCPUs (AMD EPYC).", "RPBE single point of a molecule in the DFT code, with a search for lower electronic states (13 atoms): 50 s on 8 vCPUs (Intel Xeon).", "rev-vdW-DF2 single points on 3 structures in the DFT code, with a search for lower electronic states (77 atoms): 1,519 s on 16 vCPUs (Intel Xeon).", "optB88-vdW single points on 3 structures in the DFT code, with a search for lower electronic states (77 atoms): 1,013 s on 16 vCPUs (AMD EPYC).", "RPBE single points on 3 structures in the DFT code, with a search for lower electronic states (77 atoms): 3,018 s on 16 vCPUs (Intel Xeon).", "r²SCAN+rVV10 force constants by finite differences in the DFT code, 3 runs (77 atoms): 3,473 to 7,216 s each on 16 vCPUs (AMD EPYC, Intel Xeon).", "r²SCAN+rVV10 force constants by finite differences in the DFT code (13 atoms): 1,566 s on 8 vCPUs (Intel Xeon)."]}